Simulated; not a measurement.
{"formula": "Cu5Au5Al2", "space_group": "C2/m", "property": "orbital make-up of the electronic states", "method": {"name": "r²SCAN, with Löwdin's projections of the states", "program": "our DFT code", "known_error": "In our tests on 61 crystals, our DFT code and VASP agreed within 0.05 eV on a centre and 1 point on a share nine times in ten, but another choice of orbitals often changes a share by 10 to 60% of itself, and typically moves a centre by 0.1 eV, or by 0.3 for an early metal's d and 0.7 for a metal's p."}, "notes": ["Our DFT code projects the states on free atoms' orbitals, made orthogonal by Löwdin's method, and our own script averages over energy, so counts and shares are approximate.", "A shell's centre is the mean energy of the middle 80% of its filled states, over all its element's atoms, and its marks are the means around their 10% and 90% points. Its count includes its share of the bonds, so a formally empty shell has one too.", "Energies are from the Fermi level, and states are counted down to −12 eV, or −17 for Al 3p. A shell may have gaps between its marks, so its centre is a mean and needn't be a level. Weight in a distant band can pull a mark far out, and the centre too.", "Densities of states are of both spins, and are converged to about 5%, except beside narrow peaks and in dips. Those at the Fermi level are averaged over about 0.1 eV, so beside a steep edge they take in its tail.", "These states are calculated without spin–orbit coupling, which would split Au 5d."], "caution": "Some of these results are doubtful; see the notes after them.", "values": {"filled_shells": {"Cu 3d": {"electrons_per_atom": 9.8, "centre_eV": -2.95, "lower_mark_eV": -4.7, "upper_mark_eV": -2.1}, "Au 5d": {"electrons_per_atom": 9.7, "centre_eV": -5.26, "lower_mark_eV": -6.8, "upper_mark_eV": -2.9}, "Al 3p": {"electrons_per_atom": 2.6, "centre_eV": -4.48, "lower_mark_eV": -7.9, "upper_mark_eV": -0.6}}, "states_at_the_fermi_level_per_eV_per_atom": 0.3, "mean_states_per_eV_per_atom_in_ranges_from_the_fermi_level": {"−1.5 to 0 eV": 0.31, "−0.3 to 0 eV": 0.3, "0 to 0.3 eV": 0.28, "0 to 1.5 eV": 0.26}, "shares_at_the_fermi_level_percent": {"Al 3p": 27, "Cu 3d": 15, "Au 5d": 13, "the rest": 46}, "states_at_the_fermi_level_per_eV_per_atom_of_its_element": {"Cu 3d": 0.11, "Au 5d": 0.094, "Al 3p": 0.48}}, "structure": {"cell": {"a": 11.573, "b": 3.812, "c": 8.797, "beta": 116.01}, "sites": [["Cu", "2a", 0, 0, 0], ["Cu", "4i", 0.0776, 0, 0.7423], ["Cu", "4i", 0.1654, 0, 0.5009], ["Au", "2d", 0, 0.5, 0.5], ["Au", "4i", 0.2375, 0, 0.2571], ["Au", "4i", 0.35, 0, 0.0202], ["Al", "4i", 0.416, 0, 0.7406]], "relaxed_in": "r²SCAN", "starting_structure": "a calculated one from the Alexandria database"}, "ground_state": {"method": "r²SCAN", "program": "our DFT code", "energy_above_hull_meV_per_atom": 11, "magnetic_order": "none"}, "notes_on_the_results": {"notes": ["Within 1.5 eV of the Fermi level the density of states, per eV and atom and averaged over about 0.1 eV, is highest (0.36) at the lower end of that range. Within 1.5 eV of the Fermi level it is lowest (0.21) at the upper end of that range.", "The rest of the states lies in shells that aren't named, such as most elements' outer s, or in no orbital, as between the atoms. At the Fermi level it is so large that the named shells are a poor description. Most metals' empty p shells aren't projected on, so their neighbours' counts and shares take in part of that weight."]}, "run_times": {"this_property": ["Our DFT code, r²SCAN single point with density of states (12 atoms, 10×10×10 k-mesh, 19×19×19 k-mesh for the density of states): 9.0 min on 16 vCPUs (Intel Xeon)."]}}